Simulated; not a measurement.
{"title": "Mg dissolved in TiSi", "series": ["Guests in TiSi, between the sites", "Guests in TiSi, on the Si site", "Guests in TiSi, on the Ti site", "Mg in silicides, between the sites", "Mg in silicides, on a metal's site", "Mg in silicides, on a non-metal's site"], "method": "Plane-wave PAW DFT in our DFT code, in a neutral periodic cell of the ideal crystal, of fixed size, at 0 K, with no zero-point energy or spin–orbit coupling. The learned potential PET-MAD-S 1.6 proposed starting structures, and gives none of the values. r²SCAN relaxed them with quicker settings: a 2×2×2 k-mesh, a smearing of 0.2 eV, coarser grids, larger cores for a host's late metals, and plane waves that fade out around 390 eV. r²SCAN's energies are single points at those structures, on a 6×6×5 mesh (interpolated from a coarser one) with that cutoff at 390 eV and a search for lower electronic and magnetic states, and are extrapolated from a smearing of 0.1 eV to none. PBEsol, RPBE and optB86b-vdW gave single points on the coarse mesh, with spin only where r²SCAN has moments and with those structures stretched to each one's own lattice, and take r²SCAN's correction for the mesh.", "definitions": "A solution energy is that of putting one guest atom in the crystal, and is positive where that costs energy. The guest comes from hexagonal close-packed Mg. A removed host atom goes to a reservoir at either of two limits. Each is where the host meets that pure element (hexagonal close-packed Ti; diamond-cubic Si) or, if that comes first, where the other element's vacancies cost nothing. Each method has its own limits, which are named as in r²SCAN. These are outer bounds, which ignore antisites, the host's other compounds and any that the guest would form. A relaxation volume is by how much the defect would swell the crystal at a fixed shape (which the bulk modulus also assumes), from the cell's pressure. The strain energy is roughly what that swelling would take off the solution energy, and hasn't been taken off. A route's highest saddle includes the making of any vacancy, and so is its activation energy in equilibrium, along its easiest direction. Routes and sites that aren't listed aren't compared, and may be lower.", "known_errors": "These solution energies haven't been checked against measurements. Interstitials' barriers in compounds haven't been checked against measurements. In compounds, activation energies were on average 51% off the measured ones, and 9 of 10 were too high. That misses our mark for the values. In tests, a final mesh 1.6 times as dense moved 9 solution energies by 0.03 eV on average (0.9% of their size, and 0.06 eV at most). Cells of twice the size moved 15 solution energies by 0.05 eV on average (1.4% of their size, and 0.19 eV at most). VASP in our DFT code's place moved 9 solution energies by 0.01 eV on average (0.3% of their size, and 0.03 eV at most).", "doubts": ["Some of these results are doubtful; see the notes after them."], "host": {"name": "TiSi", "structure": "FeB type", "space_group": "Pnma (62)", "r²SCAN lattice constants, Å": [6.507, 3.631, 4.99], "r²SCAN bulk modulus, GPa": 155, "supercell": "96 sites, at least 11.91 Å from their images", "formation energy, eV per atom": {"r²SCAN": -0.81, "PBEsol": -0.85, "RPBE": -0.74, "optB86b-vdW": -0.77}, "r²SCAN mean Bader charges, e": {"Ti": 1.26, "Si": -1.26}, "r²SCAN chemical potentials, in eV from the pure elements'": {"Ti-rich": {"Ti": 0.0, "Si": -1.61}, "Si-rich": {"Ti": -1.61, "Si": 0.0}}}, "sites": {"on the Ti site": {"solution energy, eV": {"against pure Ti": {"r²SCAN": 2.44, "PBEsol": 2.44, "RPBE": 2.26, "optB86b-vdW": 2.31}, "Ti-rich": {"r²SCAN": 2.44, "PBEsol": 2.44, "RPBE": 2.26, "optB86b-vdW": 2.31}, "Si-rich": {"r²SCAN": 0.83, "PBEsol": 0.73, "RPBE": 0.78, "optB86b-vdW": 0.77}}, "agreement": "r²SCAN, PBEsol, RPBE and optB86b-vdW put its value against pure Ti from 2.26 to 2.44 eV, a spread of 7% of r²SCAN's value.", "in r²SCAN": {"guest's nearest atoms' distances, Å": {"Si": [2.58, 2.62, 2.62, 2.64, 2.65, 2.79, 2.8], "Ti": [3.16, 3.17, 3.21, 3.21, 3.28, 3.28]}, "guest's Bader charge, e": 1.63, "guest's Bader volume, Å³": 5.3, "guest's moment, μB": 0.0, "relaxation volume, Å³": 4.8, "those distances in the perfect crystal, Å": {"Si": [2.56, 2.57, 2.57, 2.57, 2.57, 2.72, 2.76], "Ti": [3.19, 3.19, 3.23, 3.23, 3.23, 3.23]}, "guest's distance from the site, Å": 0.06, "largest move of a host atom, Å": 0.08, "strain energy of the fixed cell, eV": 0.01, "atoms around the guest (x y z from it, Å)": "Si -0.86 0.00 -2.43; Si -1.43 -1.83 1.21; Si -1.43 1.84 1.21; Si 1.90 -1.83 0.12; Si 1.90 1.84 0.12; Si -0.84 0.00 2.66; Si 2.46 0.00 -1.33; Ti -2.28 -1.81 -1.24; Ti -2.28 1.82 -1.24; Ti 1.01 -1.81 -2.45; Ti 1.01 1.82 -2.45; Ti 0.99 -1.82 2.54; Ti 0.99 1.82 2.54; Ti -3.25 0.00 1.28"}}, "on the Si site": {"solution energy, eV": {"against pure Si": {"r²SCAN": 2.72, "PBEsol": 2.84, "RPBE": 2.54, "optB86b-vdW": 2.62}, "Ti-rich": {"r²SCAN": 1.11, "PBEsol": 1.13, "RPBE": 1.06, "optB86b-vdW": 1.07}, "Si-rich": {"r²SCAN": 2.72, "PBEsol": 2.84, "RPBE": 2.54, "optB86b-vdW": 2.62}}, "agreement": "r²SCAN, PBEsol, RPBE and optB86b-vdW put its value against pure Si from 2.54 to 2.84 eV, a spread of 11% of r²SCAN's value.", "in r²SCAN": {"guest's nearest atoms' distances, Å": {"Si": [2.48, 2.48], "Ti": [2.62, 2.66, 2.66, 2.67, 2.67, 2.88, 2.9]}, "guest's Bader charge, e": 1.25, "guest's Bader volume, Å³": 6.7, "guest's moment, μB": 0.0, "relaxation volume, Å³": 7.8, "those distances in the perfect crystal, Å": {"Si": [2.39, 2.39], "Ti": [2.56, 2.57, 2.57, 2.57, 2.57, 2.72, 2.76]}, "guest's distance from the site, Å": 0.15, "largest move of a host atom, Å": 0.2, "strain energy of the fixed cell, eV": 0.02, "atoms around the guest (x y z from it, Å)": "Si -0.61 1.82 1.58; Si -0.61 -1.82 1.58; Ti 0.89 0.00 -2.46; Ti -1.53 -1.92 -1.03; Ti -1.53 1.92 -1.03; Ti 1.84 1.92 0.24; Ti 1.84 -1.92 0.24; Ti 0.81 0.00 2.76; Ti -2.47 0.00 1.53; Si 3.13 0.00 -0.90; Si -3.24 0.00 -0.89"}}, "added, as an interstitial": {"solution energy, eV": {"r²SCAN": 5.7, "PBEsol": 5.55, "RPBE": 5.29, "optB86b-vdW": 5.42}, "agreement": "r²SCAN, PBEsol, RPBE and optB86b-vdW put it from 5.29 to 5.70 eV, a spread of 7% of r²SCAN's value.", "in r²SCAN": {"form": "The guest is on a site of Si, 0.23 Å from its centre. An atom of Si (2.4 Å from the guest) lies off the sites, 2.34 Å from an atom of Ti.", "guest's nearest atoms' distances, Å": {"Si": [2.37, 2.49, 2.49], "Ti": [2.62, 2.62, 2.73, 2.76, 2.96, 2.96, 2.97]}, "guest's Bader charge, e": 1.44, "guest's Bader volume, Å³": 5.5, "guest's moment, μB": 0.0, "relaxation volume, Å³": 24.9, "atoms around the guest (x y z from it, Å)": "Si 1.32 0.00 1.97; Si 0.78 1.85 -1.47; Si 0.78 -1.85 -1.47; Ti -1.74 -1.96 -0.13; Ti -1.74 1.96 -0.13; Ti -0.62 0.00 -2.66; Ti -0.96 0.00 2.59; Ti 1.75 2.13 1.09; Ti 1.75 -2.13 1.09; Ti 2.62 0.00 -1.40; Si -3.03 0.00 1.00", "strain energy of the fixed cell, eV": 0.21}}}, "compared": {"Ti-rich": {"lowest of these sites": {"r²SCAN": "Si site", "PBEsol": "Si site", "RPBE": "Si site", "optB86b-vdW": "Si site"}, "each route's highest saddle over the guest on its lowest site, eV": {"as an interstitial": {"r²SCAN": 6.28, "PBEsol": 6.06, "RPBE": 5.94, "optB86b-vdW": 5.96}, "by Si vacancies": {"r²SCAN": 4.11, "PBEsol": 4.13, "RPBE": 3.77, "optB86b-vdW": 3.99}}, "lowest of these routes": {"r²SCAN": "by Si vacancies", "PBEsol": "by Si vacancies", "RPBE": "by Si vacancies", "optB86b-vdW": "by Si vacancies"}}, "Si-rich": {"lowest of these sites": {"r²SCAN": "Ti site", "PBEsol": "Ti site", "RPBE": "Ti site", "optB86b-vdW": "Ti site"}, "each route's highest saddle over the guest on its lowest site, eV": {"as an interstitial": {"r²SCAN": 6.56, "PBEsol": 6.46, "RPBE": 6.22, "optB86b-vdW": 6.26}, "by Si vacancies": {"r²SCAN": 7.6, "PBEsol": 7.95, "RPBE": 7.01, "optB86b-vdW": 7.38}}, "lowest of these routes": {"r²SCAN": "as an interstitial", "PBEsol": "as an interstitial", "RPBE": "as an interstitial", "optB86b-vdW": "as an interstitial"}}}, "notes_on_the_results": {"doubts": ["The route by Si vacancies has doubts, which its own record lists."]}, "run_times": ["r²SCAN relaxation of the perfect supercell, in our DFT code (96 atoms): 67 s on 16 vCPUs (AMD EPYC).", "r²SCAN single points at the full cutoff, on the fine mesh with a search for lower electronic states, and on the coarse mesh, in our DFT code, 10 runs (96 to 97 atoms): 22 to 33 s each on one H100.", "single points in PBEsol, RPBE, optB86b-vdW, in our DFT code, 4 runs (96 to 97 atoms): 9 to 63 s each on one H100.", "relaxations of a reference crystal or molecule in each functional, in our DFT code, 8 runs (2 to 8 atoms): 5 to 53 s each on 8 vCPUs (AMD EPYC).", "a search for single sites' forms with the learned potential PET-MAD-S 1.6, which only proposes structures, 2 runs (96 atoms): 73 to 74 s each on 4 vCPUs (AMD EPYC).", "r²SCAN relaxations of one site, in our DFT code, 2 runs (96 atoms): 70 to 76 s each on 8 vCPUs (Intel Xeon 6975P-C).", "a search for forms and paths with the learned potential PET-MAD-S 1.6, which only proposes structures, 2 runs (97 atoms): 1,303 to 1,348 s each on 8 vCPUs (AMD EPYC).", "a stretch of the search for the lowest path, which is many r²SCAN relaxations and elastic bands, in our DFT code (97 atoms): 193 s on one H100."]}